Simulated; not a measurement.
{"formula": "Ta5Ga2Ge", "space_group": "I4/mcm", "property": "plasma frequency and Fermi velocity", "method": {"name": "r²SCAN", "program": "The DFT code and BoltzTraP2 26.3.1", "known_error": "In our tests on 28 metals, its plasma frequencies missed the measured ones by 13% in the median and were mostly too high, most of all in the magnets Fe and FeSn, at 1.7 and 2.6 times the measured."}, "notes": ["BoltzTraP2 interpolated the bands from 560 irreducible k-points. The sums over the Fermi surface are at 300 K, without spin–orbit coupling. The plasma frequency is Drude's, unscreened. All electrons are taken to have one mean free path λ, which isn't calculated. Correlations that make electrons heavier are left out."], "caution": "The crystal's structure or ground state is in some doubt; see the notes after the results.", "structure": {"cell": {"a": 10.178, "c": 5.116}, "sites": [["Ta", "4b", 0, 0.5, 0.25], ["Ta", "16k", 0.0747, 0.2219, 0], ["Ga", "8h", 0.1661, 0.6661, 0], ["Ge", "4a", 0, 0, 0.25]], "relaxed_in": "r²SCAN", "starting_structure": "a calculated one, made by putting other elements into a structure from the Materials Project or the Crystallography Open Database and relaxing it with the learned potential PET-OMat"}, "values": {"plasma_frequency_eV": 2.9, "rms_fermi_velocity_1e5_m_per_s": 3.05, "resistivity_times_mean_free_path_1e-16_ohm_m2": 19.5, "lowest_plasma_frequency_eV": 2.54, "highest_plasma_frequency_eV": 3.51, "resistivity_times_mean_free_path_along_best_axis_1e-16_ohm_m2": 15.1, "resistivity_times_mean_free_path_along_worst_axis_1e-16_ohm_m2": 22.8}, "ground_state": {"method": "r²SCAN", "program": "dft", "energy_above_hull_meV_per_atom": 43, "magnetic_order": "none"}, "notes_on_the_results": {"notes": ["The plasma frequency is 2.54 eV in the ab plane and 3.51 along c, with a root mean square of 2.90. On their own k-mesh, these sums have 0.57 states per eV and atom at the Fermi level.", "The resistivity times λ is 22.8 × 10⁻¹⁶ Ω m² in the ab plane and 15.1 along c, with a harmonic mean of 19.5.", "The remaining notes are on the crystal's structure and ground state.", "Another structure of this formula, one built by analogy with a form of Nb₅Ga₂Ge, in space group I4/mcm too but with its atoms arranged differently, lies 43 meV per atom below the crystal."]}, "run_times": {"this_property": ["r²SCAN single point with band energies, 7 runs (16 atoms, 160 k-points): from 10 s (bands at 110 k-points) to 39 s (bands at 320 k-points) on 16 vCPUs, summing to 2.8 min.", "BoltzTraP2, band interpolation and Boltzmann transport, 4 runs (16 atoms, 7 bands): from 3 s (42 irreducible k-points) to 5 s (560 irreducible k-points) on 4 vCPUs (AMD EPYC), summing to 15 s.", "Together these used 46 vCPU-minutes."]}}